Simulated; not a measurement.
{"material": "amorphous SiO₂/largely crystalline HfO₂ with an oxide layer of 50% Al and 50% Mg, at 3.6×10¹⁴ cations/cm²", "family": "thinner and thicker dipole layers between amorphous silica and largely crystalline hafnia", "design": {"dopant": "Mg", "codopant": "Al", "share": 50, "cations": 4}, "added_cations_1e14_per_cm2": {"Al": 1.81, "Mg": 1.81}, "method": "Learned potentials made this structure. NEP89 quenched the two films, and PET-MAD relaxed them, and then, with every mass set to 25 u, melted the middle of the stack at 5000 K, held it at 3200 K for 4.5 ps, cooled it to 1400 K in 9 ps and then to 100 K, and relaxed it. r²SCAN at 500 eV (PAW, Γ point, dipole correction) then relaxed it for up to 12 steps, towards 0.12 eV/Å. Atoms tagged 0 stayed where the potentials put them, and those tagged 2 moved as one body. The undoped stacks' and crystalline oxides' values were calculated beforehand in the DFT code, with the same PAW files. A threshold shift is the vacuum step of a blank, which is the same stack with a layer of HfO₂, less this stack's. The blank's layer has as many cations as this one. What HSE06 adds to the blank is taken from a blank with eight. No cell was tested for whether bonds still join the silica to the hafnia.", "check_against_measurements": "At this dose the method failed its check. With La, Al and Y, mean shifts from the blank were 0.165 V off, where predicting no shift gives 0.166, though the three came out in the measured order. From the stack with no layer, which wasn't the check's zero, they were 0.05 V off. The measured values were interpolated or scaled from other doses, and the other elements and quantities are unchecked at this one. Measured with Al alone, in other stacks: +40 mV for each 10¹⁴/cm² (Suarez-Segovia et al., IEEE Electron Device Letters), and +0.12 V for 0.56 nm of its oxide (Zheng et al., IEEE Transactions on Electron Devices, 2022). Measured with Mg alone, in other stacks: −0.2 V (Ritzenthaler et al., ICICDT 2015) and −0.5 V (Sato et al., VLSI Symposium 2008), both at unknown doses.", "limits": "There is no silicon channel, gate metal or fixed charge, and the layer was put at the interface by hand. The potentials have no explicit long-range electrostatics. PET-MAD's energies favour large dipoles more than r²SCAN's do, so it probably exaggerates differences between layers. The slab's free faces can set its gap. The melt's height is fixed by an assumed volume for each oxide, which the added thickness mostly repeats.", "note": "This is one small glass. Its step scatters from glass to glass by 0.6 to 1.2 V, depending on the layer, so only the mean of many is a prediction. A state's shares are as the DFT code divides it among the atoms, and another division would give other shares.", "zero_of_the_shifts": "The blank only adds HfO₂ to HfO₂, which should shift nothing, yet its vacuum step lies 0.21 ± 0.05 V from that of the stack with no layer, for an unknown cause. So the zero of these shifts is unsure by about that much, and those from the blank were mostly more negative than the measured ones. This layer's mean shift is negative from the blank and positive from the stack with no layer, so the calculation doesn't show which way it moves a threshold.", "threshold_shift_of_all_cells_V": {"mean": -0.054, "standard_error": 0.075, "cells": 126, "mean_from_the_stack_with_no_layer": 0.156}, "r2SCAN": {"vacuum_step_hafnia_less_silica_eV": -2.223, "slab_gap_eV": 3.625, "highest_filled_state_shares": {"O": 0.95, "Si": 0.05, "Hf": 0.0, "Mg": 0.0, "Al": 0.0}, "lowest_empty_state_shares": {"O": 0.4, "Si": 0.0, "Hf": 0.6, "Mg": 0.0, "Al": 0.0}, "threshold_shift_V": 0.82, "largest_force_left_eV_per_angstrom": 0.097, "dopants": {"Al": {"effective_coordination_number": 4.21, "oxygen_bond_angstrom": 1.806, "share_of_its_oxygens_on_Si": 0.56, "share_of_its_oxygens_on_Hf": 0.56}, "Mg": {"effective_coordination_number": 3.99, "oxygen_bond_angstrom": 2.022, "share_of_its_oxygens_on_Si": 0.78, "share_of_its_oxygens_on_Hf": 0.44}}, "Si_O_Si_bridges": 44, "oxygens_on_one_Si": 9, "O_O_bonds": 0}, "structure_from_the_learned_potentials": {"cell_angstrom": [10.5, 10.5, 27.0], "elements": "O O O Si O Si Si Si Si O O O Si O O Si O O Si O Si O O Si O Si O Si O Si O O O O O Si O O Si O Si O O O O O O Si O O O O O O O Si O Si Si Si Si O Si O O O O O Si O O O O Hf O Hf Hf O O O O O O O O O Hf Hf O O O Hf O Hf O O O O Hf O Hf O O O Hf O Hf Hf O O O O Hf Hf Hf O Hf Hf O Hf O O O Hf Hf Hf O O O Hf O Hf O O O O O O O O Hf O O O O O O O O Mg Al Al Mg", "tags": "101001111001011111000011000010001111110101010010000100011110101101010100221221221222211121211122222122112111212212211112111122121221112121111222111111111", "positions_angstrom": [[1.094, 5.935, 12.298], [8.64, 5.703, 7.441], [2.226, 9.815, 9.1], [5.654, 4.928, 6.631], [6.681, 10.021, 8.741], [5.899, 0.891, 8.967], [0.654, 4.547, 13.008], [2.102, 7.192, 12.148], [1.789, 4.853, 9.199], [6.353, 4.644, 8.078], [8.553, 8.902, 7.323], [1.408, 3.124, 12.574], [1.719, 0.686, 8.422], [0.064, 1.238, 11.506], [8.017, 6.664, 12.0], [9.381, 0.142, 11.323], [4.534, 0.53, 9.725], [9.405, 9.311, 12.2], [2.967, 1.622, 5.853], [2.766, 3.223, 5.542], [8.082, 9.222, 8.82], [2.188, 3.916, 7.911], [7.785, 7.776, 9.574], [1.321, 2.331, 11.002], [8.873, 7.211, 5.294], [7.969, 4.474, 8.288], [9.904, 9.843, 5.282], [2.728, 4.519, 6.496], [6.561, 4.523, 14.387], [0.227, 0.651, 5.823], [0.451, 7.987, 6.664], [4.494, 1.259, 5.36], [6.658, 3.249, 12.304], [9.057, 10.159, 9.761], [8.133, 5.034, 9.846], [2.711, 8.308, 9.338], [1.246, 1.732, 9.471], [5.862, 6.098, 10.598], [8.563, 2.838, 5.9], [2.915, 1.828, 11.283], [8.208, 5.837, 5.87], [6.726, 1.963, 9.911], [2.876, 1.287, 7.447], [3.233, 5.467, 9.777], [8.455, 3.114, 7.514], [5.592, 3.574, 5.766], [1.961, 8.122, 13.508], [9.53, 8.482, 6.11], [0.432, 0.506, 7.439], [6.58, 5.996, 5.823], [1.726, 0.815, 5.161], [1.798, 7.826, 10.645], [4.114, 5.325, 6.757], [0.811, 6.047, 8.45], [7.326, 1.817, 5.485], [7.462, 6.455, 10.455], [3.564, 9.85, 12.042], [3.993, 0.662, 11.251], [4.283, 6.483, 10.547], [1.43, 6.865, 7.198], [6.783, 1.83, 11.501], [1.761, 5.754, 6.047], [5.762, 3.223, 13.759], [1.091, 3.94, 10.335], [8.563, 4.352, 5.214], [3.665, 6.661, 12.052], [5.712, 1.647, 7.598], [4.23, 7.945, 9.808], [5.797, 2.002, 6.028], [8.008, 0.909, 11.98], [2.737, 7.598, 7.828], [9.898, 2.016, 5.519], [8.204, 3.073, 20.026], [9.677, 10.072, 21.41], [5.275, 6.353, 16.576], [9.679, 3.072, 21.41], [1.84, 8.322, 20.307], [4.922, 9.468, 14.783], [0.473, 4.82, 21.778], [2.953, 6.572, 20.023], [7.859, 3.057, 16.357], [5.674, 6.574, 19.829], [8.532, 1.323, 21.839], [3.281, 4.822, 21.837], [8.202, 6.575, 20.027], [1.513, 4.492, 14.428], [3.567, 2.821, 17.761], [0.717, 7.914, 15.628], [0.472, 8.322, 21.781], [7.236, 10.183, 16.324], [5.673, 10.072, 19.829], [3.073, 10.036, 17.553], [2.45, 6.694, 16.144], [8.9, 6.794, 17.754], [0.427, 3.071, 19.822], [5.721, 1.321, 21.786], [2.955, 3.072, 20.022], [8.533, 8.324, 21.839], [4.427, 3.071, 21.413], [2.258, 1.307, 18.239], [7.09, 1.323, 20.314], [3.28, 1.323, 21.836], [2.25, 8.3, 18.263], [9.868, 8.65, 17.093], [7.092, 4.823, 20.313], [7.737, 6.698, 16.133], [3.656, 6.859, 17.723], [8.669, 10.095, 17.82], [0.424, 10.071, 19.823], [2.784, 4.845, 18.103], [0.425, 6.572, 19.824], [8.534, 4.824, 21.838], [6.281, 8.332, 15.986], [7.088, 8.323, 20.316], [1.842, 4.82, 20.307], [7.216, 8.604, 14.065], [1.492, 4.83, 16.4], [3.102, 9.802, 14.016], [5.375, 3.457, 16.997], [4.424, 10.071, 21.413], [0.002, 6.268, 16.652], [2.717, 3.136, 16.044], [7.879, 4.946, 18.155], [6.706, 4.887, 16.397], [1.841, 1.322, 20.306], [9.678, 6.572, 21.41], [7.492, 8.286, 18.185], [5.722, 4.821, 21.783], [9.852, 1.106, 17.553], [4.425, 6.57, 21.413], [5.676, 3.071, 19.828], [6.357, 1.604, 16.543], [7.392, 1.345, 18.283], [2.065, 9.554, 15.883], [3.28, 8.322, 21.835], [4.633, 8.673, 17.336], [0.472, 1.323, 21.778], [0.108, 3.808, 17.261], [9.884, 7.623, 14.299], [2.682, 1.152, 14.131], [9.103, 2.874, 17.931], [2.952, 10.072, 20.023], [8.201, 10.073, 20.026], [5.72, 8.322, 21.788], [9.617, 4.358, 13.183], [6.176, 1.793, 14.489], [4.542, 1.024, 17.202], [4.216, 3.463, 13.638], [5.469, 0.987, 12.051], [6.342, 10.352, 13.653], [2.614, 2.896, 14.124], [8.651, 8.054, 13.148], [7.89, 4.864, 12.893]]}, "structure_after_r2SCAN": {"cell_angstrom": [10.5, 10.5, 27.0], "elements": "O O O Si O Si Si Si Si O O O Si O O Si O O Si O Si O O Si O Si O Si O Si O O O O O Si O O Si O Si O O O O O O Si O O O O O O O Si O Si Si Si Si O Si O O O O O Si O O O O Hf O Hf Hf O O O O O O O O O Hf Hf O O O Hf O Hf O O O O Hf O Hf O O O Hf O Hf Hf O O O O Hf Hf Hf O Hf Hf O Hf O O O Hf Hf Hf O O O Hf O Hf O O O O O O O O Hf O O O O O O O O Mg Al Al Mg", "tags": "101001111001011111000011000010001111110101010010000100011110101101010100221221221222211121211122222122112111212212211112111122121221112121111222111111111", "positions_angstrom": [[1.074, 5.966, 12.201], [8.64, 5.703, 7.441], [2.246, 9.828, 9.094], [5.654, 4.928, 6.631], [6.681, 10.021, 8.741], [5.909, 0.89, 8.949], [0.653, 4.577, 12.918], [2.097, 7.213, 12.099], [1.784, 4.855, 9.188], [6.353, 4.644, 8.078], [8.553, 8.902, 7.323], [1.409, 3.138, 12.537], [1.719, 0.686, 8.422], [0.032, 1.27, 11.496], [8.033, 6.676, 11.959], [9.377, 0.15, 11.307], [4.53, 0.555, 9.683], [9.432, 9.321, 12.178], [2.967, 1.622, 5.853], [2.766, 3.223, 5.542], [8.082, 9.222, 8.82], [2.188, 3.916, 7.911], [7.773, 7.78, 9.557], [1.305, 2.342, 10.976], [8.873, 7.211, 5.294], [7.969, 4.474, 8.288], [9.904, 9.843, 5.282], [2.728, 4.519, 6.496], [6.562, 4.573, 14.259], [0.227, 0.651, 5.823], [0.451, 7.987, 6.664], [4.494, 1.259, 5.36], [6.662, 3.269, 12.202], [9.054, 10.162, 9.753], [8.134, 5.029, 9.847], [2.729, 8.321, 9.318], [1.215, 1.724, 9.461], [5.863, 6.095, 10.597], [8.563, 2.838, 5.9], [2.906, 1.855, 11.235], [8.208, 5.837, 5.87], [6.763, 1.956, 9.869], [2.876, 1.287, 7.447], [3.229, 5.46, 9.776], [8.455, 3.114, 7.514], [5.592, 3.574, 5.766], [1.947, 8.16, 13.443], [9.53, 8.482, 6.11], [0.432, 0.506, 7.439], [6.58, 5.996, 5.823], [1.726, 0.815, 5.161], [1.803, 7.851, 10.608], [4.114, 5.325, 6.757], [0.811, 6.047, 8.45], [7.326, 1.817, 5.485], [7.458, 6.459, 10.426], [3.544, 9.854, 11.942], [3.98, 0.688, 11.194], [4.283, 6.48, 10.53], [1.43, 6.865, 7.198], [6.779, 1.825, 11.452], [1.761, 5.754, 6.047], [5.752, 3.28, 13.638], [1.064, 3.944, 10.315], [8.563, 4.352, 5.214], [3.659, 6.681, 12.031], [5.712, 1.647, 7.598], [4.242, 7.94, 9.787], [5.797, 2.002, 6.028], [7.971, 0.876, 11.973], [2.737, 7.598, 7.828], [9.898, 2.016, 5.519], [8.229, 3.127, 19.868], [9.703, 10.126, 21.252], [5.308, 6.413, 16.456], [9.704, 3.126, 21.252], [1.865, 8.376, 20.149], [4.946, 9.499, 14.655], [0.499, 4.874, 21.62], [2.978, 6.626, 19.864], [7.86, 3.103, 16.21], [5.7, 6.628, 19.67], [8.558, 1.377, 21.681], [3.306, 4.876, 21.678], [8.227, 6.629, 19.868], [1.537, 4.583, 14.316], [3.579, 2.872, 17.614], [0.755, 7.972, 15.512], [0.498, 8.376, 21.623], [7.242, 10.248, 16.153], [5.698, 10.126, 19.671], [3.083, 10.096, 17.425], [2.498, 6.741, 15.996], [8.918, 6.85, 17.591], [0.452, 3.125, 19.664], [5.747, 1.376, 21.627], [2.981, 3.126, 19.864], [8.558, 8.378, 21.681], [4.452, 3.125, 21.254], [2.266, 1.364, 18.095], [7.116, 1.377, 20.156], [3.305, 1.377, 21.678], [2.251, 8.349, 18.11], [9.859, 8.714, 16.935], [7.117, 4.877, 20.154], [7.773, 6.72, 15.985], [3.675, 6.919, 17.571], [8.664, 10.154, 17.651], [0.449, 10.125, 19.665], [2.78, 4.894, 17.97], [0.45, 6.626, 19.666], [8.559, 4.879, 21.68], [6.292, 8.362, 15.855], [7.114, 8.377, 20.158], [1.868, 4.874, 20.149], [7.231, 8.604, 13.973], [1.509, 4.891, 16.271], [3.127, 9.839, 13.915], [5.375, 3.513, 16.848], [4.449, 10.126, 21.255], [0.072, 6.353, 16.587], [2.721, 3.18, 15.911], [7.887, 4.997, 18.018], [6.722, 4.932, 16.258], [1.866, 1.376, 20.148], [9.703, 6.626, 21.252], [7.499, 8.346, 18.031], [5.747, 4.875, 21.625], [9.853, 1.162, 17.42], [4.45, 6.625, 21.255], [5.702, 3.125, 19.67], [6.352, 1.656, 16.396], [7.393, 1.393, 18.133], [2.081, 9.621, 15.762], [3.305, 8.376, 21.676], [4.636, 8.728, 17.201], [0.498, 1.377, 21.62], [0.078, 3.882, 17.076], [9.902, 7.609, 14.227], [2.783, 1.203, 14.037], [9.106, 2.929, 17.769], [2.977, 10.126, 19.865], [8.227, 10.127, 19.868], [5.746, 8.376, 21.63], [9.623, 4.349, 13.11], [6.161, 1.856, 14.37], [4.541, 1.08, 17.059], [4.214, 3.546, 13.51], [5.45, 1.013, 11.996], [6.403, 10.377, 13.548], [2.629, 2.945, 14.014], [8.673, 8.042, 13.082], [7.905, 4.858, 12.771]]}, "run_times": ["melt and quench of 2 cells with the learned potential PET-MAD, 64 runs (153 atoms): 1,910 to 5,342 s each on 4 vCPUs (AMD EPYC, Intel Xeon).", "r²SCAN relaxation, 128 runs (153 atoms): 105 to 599 s each on 16 vCPUs (AMD EPYC, Intel Xeon).", "HSE06 single point, 3 runs (153 atoms): 315 to 392 s each on 16 vCPUs (AMD EPYC)."]}